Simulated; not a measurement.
{"molecule": "NiCl2(SMe2)", "what": "How dichloro(dimethyl sulfide)nickel ionises, takes up an electron and breaks into ions, in the gas", "formula": "C2H6Cl2NiS", "ligands": {"SMe2": "dimethyl sulfide"}, "about": "Each species is calculated as one molecule in vacuum, in its lowest form found. Molecules are chosen to fill series, and some have never been made.", "series": ["The ions of MCl2(SMe2), in the gas", "The ions of NiCl2L (L neutral), in the gas", "Ions by the loss of Cl from MCl2(SMe2), in the gas", "Ions by the loss of Cl from NiCl2L (L neutral), in the gas", "Ions by the loss of SMe2 from MCl2(SMe2), in the gas", "Ions by the loss of L from NiCl2L (L neutral), in the gas"], "method": {"program": "PySCF 2.15.1, with density fitting. Our own code converges most of its orbitals, by direct minimisation, moves the atoms, and does some of its sums in a faster order.", "structures": "Relaxed in ωB97X-D3(BJ) and def2-TZVP (def2-SVP on C and H past 12 atoms), with core potentials beyond Kr, and with diffuse s and p functions for an anion. Differences of its forces gave the harmonic vibrations. Hirshfeld's charges and spins rest on spherical, spin-restricted Hartree–Fock atoms in their ground configurations, with fractional fillings.", "search": "A neutral's shapes, conformers and spins were searched with the learned potential OrbMol-v2, and then with DFT. Each ion was relaxed in its likely spins, first in def2-SVP, from the neutral's structure, from forms that the potential proposed and, with up to 8 atoms, from stretched and bent ones. It's the lowest form that any start reached, even if its bonds changed. Other isomers weren't searched for, and may lie lower. For NiCl2(SMe2)⁻, a low form with other bonds that the search had passed over was then tried in ωB97M-V. DFT then also relaxed NiCl(SMe2)⁻ from the potential's forms with an S–C bond of the dimethyl sulfide broken. No neutral had such a start, so an affinity to one of those forms includes the energy of its change of bonds. Whatever its spin, such a further form is given only if, with the shared terms, it's over 0.05 eV below the first in ωB97M-V, and below it in another functional too.", "energies": "Differences of single points on those structures, with all electrons and scalar relativity (X2C), in x2c-TZVPPall with diffuse s, p and d functions (on H, x2c-TZVPall with a diffuse s). Each electronic state is the lowest found in ωB97X-D3(BJ), and the other methods start from it. Open shells are unrestricted, and so is a singlet where that was found to lower it. The main method is ωB97M-V, whose VV10 term is added after convergence, and B2GP-PLYP is a double hybrid. Each species has the spin that is lowest in ωB97M-V, unless all three other functionals put another lower. PBE0, and r²SCAN more so, tend to spread a hole or an extra electron too widely, which makes such ions too stable. An anion counts only if it holds its electron, in ωB97M-V and at its own structure, since the energy of one that doesn't depends on the basis.", "CCSD(T)": "On BHandHLYP's determinant of the same state, in x2c-QZVPPall with diffuse s to f functions (on H, x2c-TZVPPall with diffuse s and p). The empty orbitals are cut to the natural ones with fillings over about 10⁻⁴, and MP2 adds the rest. The valence is correlated, with the outer core of groups 1 to 12 and the filled d shell of groups 13 and 14. It isn't extrapolated to a complete basis.", "shared_terms": "Every method's value includes the same spin–orbit shift, from two-component X2C with Boettger's screening, in a split-valence basis, with 30% exact and 70% non-collinear Slater exchange, whose spin part is scaled where a transition metal's spin would otherwise change. In tests that scaling itself lowered a state by up to 0.14 eV (2% of an ionisation energy), and which states had it isn't recorded. The shift can also miss much of a degenerate level's lowering, which matters most in small radicals of heavy metals. Adiabatic values and thresholds are for 0 K, with the same unscaled zero-point energies. Vertical ones have none. An affinity is positive where the anion lies below the neutral.", "neutrals_whose_search_was_refined_in_PBE0-D3(BJ)_in_dft": ["NiCl2(SMe2)", "NiCl2", "Me2S"]}, "checks_against_measurements": ["On 24 measured vertical ionisation energies of transition metals' compounds (d⁰ and d¹⁰ halides and oxides, metallocenes and two carbonyls), ωB97M-V is off by a mean of 0.22 eV (2.3%), which passes the limit of 5% that was set beforehand, as do its trends. It had no case like this one, so this counts as unchecked.", "On 23 measured adiabatic ionisation energies of transition metals' compounds (small oxides, carbonyls, Cp compounds and three monofluorides), ωB97M-V is off by a mean of 0.22 eV (2.9%), which passes the limit of 5% that was set beforehand, as do its trends. It had no case like this one, so this counts as unchecked.", "On 36 measured adiabatic electron affinities of transition metals' compounds (mostly oxides and carbonyls, with only two halides), ωB97M-V is off by a mean of 0.20 eV (9.8%), which passes the limit of 12% that was set beforehand, as do its trends. It had no case like this one, so this counts as unchecked.", "On 14 measured vertical detachment energies (two thirds of them of metal halides' closed-shell anions), ωB97M-V is off by a mean of 0.13 eV (2.7%), but that is too few to judge. It gave no value for 1 more. Its mean signed error is -2.0%, and its largest is 0.22 eV. Its differences between related molecules are 17% off, and 5 of the 5 that are clearly not zero have the right sign. The other methods' mean errors are PBE0-D3(BJ) 11.1% on 14, r²SCAN-D4 15.0% on 14, B2GP-PLYP-D3(BJ) 5.4% on 14, CCSD(T) 1.2% on 14.", "On 16 measured thresholds of dissociative ionisation (of halomethanes, three hydrides and three carbonyls), ωB97M-V is off by a mean of 0.25 eV (2.1%), which passes the limit of 3% that was set beforehand, as do its trends. It had no case like this one, so this counts as unchecked.", "Vertical affinities and the other thresholds have no check of their own."], "check_of_the_search": "120 of these molecules, of up to 25 atoms, were drawn at random and calculated again from other starts, with twice the search. Of 63 main-group ones, 59 kept their ionisation energies and adiabatic affinity within 0.05 eV (about 0.5% of an ionisation energy), and in 1 a value changed by over 0.2 eV or only one search found the ion. Of 57 with a transition metal, 54 kept their ionisation energies and adiabatic affinity within 0.05 eV (about 0.5% of an ionisation energy), and in none a value changed by over 0.2 eV or only one search found the ion.", "check_in_a_second_code": "Psi4 1.11 repeated ωB97M-V's single points for 56 small molecules drawn at random, from its own first guess and with no search for the electronic state. Of 99 adiabatic ionisation energies and affinities, 88 agree within 0.02 eV (about 0.2% of an ionisation energy, or 1% of an affinity), and 9 differ by over 0.1 eV. In 8 of those Psi4's total energies are the higher, as they would be if it stopped in a higher state. The median difference is 0.3 meV. ", "doubts": ["Some of these results are doubtful; see the notes after them."], "ionisation": {"vertical_ionisation_energy": {"eV": {"ωB97M-V": 9.56, "PBE0-D3(BJ)": 9.27, "r²SCAN-D4": 8.83, "B2GP-PLYP-D3(BJ)": 9.63, "CCSD(T)": 9.55}, "agreement": "They agree on its sign, and span 0.80 eV (8% of ωB97M-V's).", "of_which_eV": {"spin–orbit": 0.0}}, "adiabatic_ionisation_energy": {"eV": {"ωB97M-V": 9.31, "PBE0-D3(BJ)": 9.05, "r²SCAN-D4": 8.59, "B2GP-PLYP-D3(BJ)": 9.45, "CCSD(T)": 9.16}, "agreement": "They agree on its sign, and span 0.86 eV (9% of ωB97M-V's).", "of_which_eV": {"zero-point": 0.02, "spin–orbit": 0.0}}, "the_ion's_relaxation_from_the_neutral's_structure_in_ωB97M-V_eV": -0.27, "the_orbital_that_is_emptied_in_ωB97M-V": {"percent_on": {"S 3p": 48, "Cl 3p": 31, "Ni 3d": 13, "H 1s": 5}, "rms_radius_Å": 2.2, "without_that_electron_it_is_a": "doublet"}}, "attachment": {"vertical_electron_affinity": {"eV": {"ωB97M-V": 2.06, "PBE0-D3(BJ)": 1.97, "r²SCAN-D4": 1.91, "B2GP-PLYP-D3(BJ)": 2.57, "CCSD(T)": 2.25}, "agreement": "They agree on its sign, and span 0.66 eV (32% of ωB97M-V's).", "of_which_eV": {"spin–orbit": -0.01}}, "adiabatic_electron_affinity": {"eV": {"ωB97M-V": 2.2, "PBE0-D3(BJ)": 2.08, "r²SCAN-D4": 1.99, "B2GP-PLYP-D3(BJ)": 2.67, "CCSD(T)": 2.33}, "agreement": "They agree on its sign, and span 0.68 eV (31% of ωB97M-V's).", "of_which_eV": {"zero-point": 0.03, "spin–orbit": -0.01}}, "anion's_vertical_detachment_energy": {"eV": {"ωB97M-V": 2.34, "PBE0-D3(BJ)": 2.23, "r²SCAN-D4": 2.16, "B2GP-PLYP-D3(BJ)": 2.81, "CCSD(T)": 2.51}, "agreement": "They agree on its sign, and span 0.65 eV (28% of ωB97M-V's).", "of_which_eV": {"spin–orbit": -0.01}}, "the_ion's_relaxation_from_the_neutral's_structure_in_ωB97M-V_eV": -0.1, "the_extra_electron's_orbital_in_the_relaxed_anion_in_ωB97M-V": {"percent_on": {"Ni 3d": 91, "Cl 3p": 8}, "rms_radius_Å": 1.1, "without_that_electron_it_is_a": "triplet"}}, "breaking": {"a_threshold_is": "The least energy that an electron has to bring, for two parts at rest in their lowest forms. An ion can appear later than that, since no barrier or rate of breaking is calculated, and attachment happens only at the molecule's resonances, which aren't calculated either. A negative threshold means that the step gives out energy. To break a bond into neutrals or an ion pair, an electron usually has to excite the molecule first, which can take several eV more than the energy given. Only the breaks that are listed were calculated, and another, such as one within a ligand or the loss of H2 or HX, may need less.", "breaks": [{"parts": [{"species": "NiCl(SMe2)", "name": "chloro(dimethyl sulfide)nickel", "spins": {"NiCl(SMe2)": "doublet", "NiCl(SMe2)⁺": "triplet", "NiCl(SMe2)⁻": "triplet"}, "in_ωB97M-V_eV": {"adiabatic ionisation energy": 7.82, "adiabatic electron affinity, to NiCl(SMe2)⁻ (rearranged)": 1.82}, "notes": ["NiCl(SMe2)⁻ has 1 stretched or broken C–S bond (3.47 Å) and 1 new Ni–C contact at a bonding distance (1.98 Å).", "In ωB97M-V a singlet form of NiCl(SMe2)⁻ with its dimethyl sulfide whole lies 1.39 eV higher at 0 K, and gives an affinity of 0.43 eV."]}, {"species": "Cl", "name": "chlorine atom", "spins": {"Cl": "doublet", "Cl⁺": "triplet", "Cl⁻": "singlet"}, "in_ωB97M-V_eV": {"adiabatic ionisation energy": 12.99, "adiabatic electron affinity": 3.59}}], "thresholds": [{"bond dissociation energy at 0 K": "NiCl2(SMe2) → NiCl(SMe2) + Cl", "eV": {"ωB97M-V": 3.16, "PBE0-D3(BJ)": 3.25, "r²SCAN-D4": 3.44, "B2GP-PLYP-D3(BJ)": 2.59, "CCSD(T)": 3.07}, "agreement": "They agree on its sign, and span 0.85 eV (27% of ωB97M-V's).", "of_which_eV": {"zero-point": -0.04, "spin–orbit": -0.06}}, {"dissociative ionisation": "e⁻ + NiCl2(SMe2) → NiCl(SMe2)⁺ + Cl + 2 e⁻", "eV": {"ωB97M-V": 10.99, "PBE0-D3(BJ)": 10.91, "r²SCAN-D4": 10.98, "B2GP-PLYP-D3(BJ)": 10.92, "CCSD(T)": 11.04}, "agreement": "They agree on its sign, and span 0.13 eV (1% of ωB97M-V's).", "of_which_eV": {"zero-point": -0.04, "spin–orbit": -0.05}, "dissociation_energy_of_NiCl2(SMe2)⁺_into_these_in_ωB97M-V_eV": 1.67}, {"dissociative ionisation": "e⁻ + NiCl2(SMe2) → NiCl(SMe2) + Cl⁺ + 2 e⁻", "eV": {"ωB97M-V": 16.15, "PBE0-D3(BJ)": 16.22, "r²SCAN-D4": 16.47, "B2GP-PLYP-D3(BJ)": 15.48, "CCSD(T)": 15.97}, "agreement": "They agree on its sign, and span 0.99 eV (6% of ωB97M-V's).", "of_which_eV": {"zero-point": -0.04, "spin–orbit": -0.03}, "dissociation_energy_of_NiCl2(SMe2)⁺_into_these_in_ωB97M-V_eV": 6.84}, {"dissociative attachment": "e⁻ + NiCl2(SMe2) → NiCl(SMe2)⁻ (rearranged) + Cl", "eV": {"ωB97M-V": 1.34, "PBE0-D3(BJ)": 1.43, "r²SCAN-D4": 1.37, "B2GP-PLYP-D3(BJ)": 1.35, "CCSD(T)": 1.26}, "agreement": "They agree on its sign, and span 0.17 eV (13% of ωB97M-V's).", "of_which_eV": {"zero-point": -0.18, "spin–orbit": -0.04}, "dissociation_energy_of_NiCl2(SMe2)⁻_into_these_in_ωB97M-V_eV": 3.54}, {"dissociative attachment": "e⁻ + NiCl2(SMe2) → NiCl(SMe2) + Cl⁻", "eV": {"ωB97M-V": -0.42, "PBE0-D3(BJ)": -0.27, "r²SCAN-D4": -0.13, "B2GP-PLYP-D3(BJ)": -0.92, "CCSD(T)": -0.46}, "agreement": "They agree on its sign, and span 0.79 eV (188% of ωB97M-V's).", "of_which_eV": {"zero-point": -0.04, "spin–orbit": -0.02}, "dissociation_energy_of_NiCl2(SMe2)⁻_into_these_in_ωB97M-V_eV": 1.77}, {"ion pair": "e⁻ + NiCl2(SMe2) → NiCl(SMe2)⁺ + Cl⁻ + e⁻", "eV": {"ωB97M-V": 7.4, "PBE0-D3(BJ)": 7.39, "r²SCAN-D4": 7.41, "B2GP-PLYP-D3(BJ)": 7.41, "CCSD(T)": 7.51}, "agreement": "They agree on its sign, and span 0.12 eV (2% of ωB97M-V's).", "of_which_eV": {"zero-point": -0.04, "spin–orbit": -0.01}}]}, {"parts": [{"species": "NiCl2", "name": "nickel dichloride", "spins": {"NiCl2": "triplet", "NiCl2⁺": "doublet", "NiCl2⁻": "doublet"}, "in_ωB97M-V_eV": {"adiabatic ionisation energy": 11.39, "adiabatic electron affinity": 2.96}}, {"species": "Me2S", "name": "dimethyl sulfide", "spins": {"Me2S": "singlet", "Me2S⁺": "doublet"}, "in_ωB97M-V_eV": {"adiabatic ionisation energy": 8.57}, "notes": ["No form of Me2S⁻ was found that holds its electron and lies less than 1 eV above Me2S, in ωB97X-D3(BJ) and without zero-point energy."]}], "thresholds": [{"bond dissociation energy at 0 K": "NiCl2(SMe2) → NiCl2 + Me2S", "eV": {"ωB97M-V": 1.09, "PBE0-D3(BJ)": 1.16, "r²SCAN-D4": 1.18, "B2GP-PLYP-D3(BJ)": 1.17, "CCSD(T)": 1.12}, "agreement": "They agree on its sign, and span 0.09 eV (8% of ωB97M-V's).", "of_which_eV": {"zero-point": -0.05, "spin–orbit": -0.01}}, {"dissociative ionisation": "e⁻ + NiCl2(SMe2) → NiCl2⁺ + Me2S + 2 e⁻", "eV": {"ωB97M-V": 12.48, "PBE0-D3(BJ)": 12.42, "r²SCAN-D4": 12.53, "B2GP-PLYP-D3(BJ)": 12.6, "CCSD(T)": 12.69}, "agreement": "They agree on its sign, and span 0.27 eV (2% of ωB97M-V's).", "of_which_eV": {"zero-point": -0.06, "spin–orbit": -0.01}, "dissociation_energy_of_NiCl2(SMe2)⁺_into_these_in_ωB97M-V_eV": 3.17}, {"dissociative ionisation": "e⁻ + NiCl2(SMe2) → NiCl2 + Me2S⁺ + 2 e⁻", "eV": {"ωB97M-V": 9.66, "PBE0-D3(BJ)": 9.6, "r²SCAN-D4": 9.56, "B2GP-PLYP-D3(BJ)": 9.69, "CCSD(T)": 9.77}, "agreement": "They agree on its sign, and span 0.21 eV (2% of ωB97M-V's).", "of_which_eV": {"zero-point": -0.1, "spin–orbit": -0.01}, "dissociation_energy_of_NiCl2(SMe2)⁺_into_these_in_ωB97M-V_eV": 0.35}, {"dissociative attachment": "e⁻ + NiCl2(SMe2) → NiCl2⁻ + Me2S", "eV": {"ωB97M-V": -1.86, "PBE0-D3(BJ)": -1.67, "r²SCAN-D4": -1.45, "B2GP-PLYP-D3(BJ)": -2.27, "CCSD(T)": -1.92}, "agreement": "They agree on its sign, and span 0.82 eV (44% of ωB97M-V's).", "of_which_eV": {"zero-point": -0.06, "spin–orbit": -0.03}, "dissociation_energy_of_NiCl2(SMe2)⁻_into_these_in_ωB97M-V_eV": 0.33}, {"ion pair": "e⁻ + NiCl2(SMe2) → NiCl2⁻ + Me2S⁺ + e⁻", "eV": {"ωB97M-V": 6.71, "PBE0-D3(BJ)": 6.77, "r²SCAN-D4": 6.93, "B2GP-PLYP-D3(BJ)": 6.25, "CCSD(T)": 6.72}, "agreement": "They agree on its sign, and span 0.68 eV (10% of ωB97M-V's).", "of_which_eV": {"zero-point": -0.11, "spin–orbit": -0.03}}]}], "notes": ["In ωB97M-V the lowest dissociative ionisation here is e⁻ + NiCl2(SMe2) → NiCl2 + Me2S⁺ + 2 e⁻, at 9.66 eV. It's the lowest in the other methods too.", "In ωB97M-V the lowest dissociative attachment here is e⁻ + NiCl2(SMe2) → NiCl2⁻ + Me2S, at -1.86 eV. It's the lowest in the other methods too."]}, "structures": [{"species": "NiCl2(SMe2)", "spin": "triplet", "⟨S²⟩_in_ωB97M-V": 2.01, "spins_relaxed": ["singlet", "triplet"], "electronic_energies_of_other_low_spins_over_this_one_eV": {"singlet": {"ωB97M-V": 0.46, "PBE0-D3(BJ)": 0.4, "r²SCAN-D4": 0.35, "B2GP-PLYP-D3(BJ)": 0.55, "note": "This is a mixture of spins (⟨S²⟩ is 0.76 in ωB97M-V), so the pure singlet's gap may differ much."}}, "in_ωB97X-D3(BJ)": {"parts": [{"part": "Ni", "count": 1, "Hirshfeld_charge_e": 0.29, "Hirshfeld_spin": 1.64}, {"part": "Cl", "count": 2, "distances_Å": {"Ni–Cl": 2.135}, "Hirshfeld_charge_e": -0.29, "Hirshfeld_spin": 0.12}, {"part": "SMe2", "count": 1, "distances_Å": {"Ni–S": 2.316}, "Hirshfeld_charge_e": 0.29, "Hirshfeld_spin": 0.12}], "angles_degrees": {"Cl–Ni–Cl": [155], "Cl–Ni–S": [102]}, "zero_point_energy_eV": 2.199, "atoms_Å": "Ni 0.000 0.000 0.000; Cl -1.276 -1.659 -0.422; Cl 0.760 1.978 -0.255; C 3.148 -0.182 0.858; S 1.611 -0.970 1.352; C 1.830 -2.615 0.664; H 3.083 0.861 1.162; H 3.272 -0.229 -0.223; H 3.978 -0.673 1.365; H 0.903 -3.158 0.839; H 2.012 -2.559 -0.409; H 2.660 -3.106 1.172"}}, {"species": "NiCl2(SMe2)⁺", "spin": "doublet", "⟨S²⟩_in_ωB97M-V": 0.94, "spins_relaxed": ["doublet", "quartet"], "electronic_energies_of_other_low_spins_over_this_one_eV": {"quartet": {"ωB97M-V": 0.13, "PBE0-D3(BJ)": 0.25, "r²SCAN-D4": 0.69, "B2GP-PLYP-D3(BJ)": -0.01}}, "starts_relaxed": {"by the learned potential": 44, "by DFT": 5}, "in_ωB97X-D3(BJ)": {"parts": [{"part": "Ni", "count": 1, "Hirshfeld_charge_e": 0.37, "Hirshfeld_spin": 1.09}, {"part": "Cl", "count": 2, "distances_Å": {"Ni–Cl": 2.051}, "Hirshfeld_charge_e": -0.06, "Hirshfeld_spin": 0.09}, {"part": "SMe2", "count": 1, "distances_Å": {"Ni–S": 2.182}, "Hirshfeld_charge_e": 0.74, "Hirshfeld_spin": -0.26}], "angles_degrees": {"Cl–Ni–Cl": [170], "Cl–Ni–S": [92, 98]}, "zero_point_energy_eV": 2.214, "atoms_Å": "Ni 0.000 0.000 0.000; Cl -0.898 -1.582 0.947; Cl 0.643 1.517 -1.206; C 3.048 0.964 0.728; S 1.743 -0.115 1.309; C 2.435 -1.723 0.924; H 2.700 1.991 0.811; H 3.339 0.727 -0.292; H 3.875 0.790 1.424; H 1.756 -2.479 1.311; H 2.578 -1.830 -0.151; H 3.398 -1.764 1.439"}}, {"species": "NiCl2(SMe2)⁻", "spin": "doublet", "⟨S²⟩_in_ωB97M-V": 0.76, "spins_relaxed": ["doublet", "quartet"], "starts_relaxed": {"by the learned potential": 26, "by DFT": 4}, "in_ωB97X-D3(BJ)": {"parts": [{"part": "Ni", "count": 1, "Hirshfeld_charge_e": -0.09, "Hirshfeld_spin": 0.92}, {"part": "Cl", "count": 2, "distances_Å": {"Ni–Cl": 2.247}, "Hirshfeld_charge_e": -0.48, "Hirshfeld_spin": 0.02}, {"part": "SMe2", "count": 1, "distances_Å": {"Ni–S": 2.264}, "Hirshfeld_charge_e": 0.06, "Hirshfeld_spin": 0.03}], "angles_degrees": {"Cl–Ni–Cl": [152], "Cl–Ni–S": [104]}, "zero_point_energy_eV": 2.167, "atoms_Å": "Ni 0.000 0.000 0.000; Cl -1.403 -1.691 -0.470; Cl 0.709 2.119 -0.240; C 3.117 -0.179 0.823; S 1.574 -0.952 1.321; C 1.805 -2.597 0.634; H 3.010 0.883 1.044; H 3.252 -0.284 -0.254; H 3.964 -0.606 1.364; H 0.845 -3.103 0.729; H 2.041 -2.523 -0.428; H 2.587 -3.141 1.168"}}], "notes_on_the_results": {"doubts": ["The double hybrid lies 0.67 eV outside the other functionals' range for e⁻ + NiCl2(SMe2) → NiCl(SMe2) + Cl⁺ + 2 e⁻. Either side may be wrong, as where one determinant describes a species badly.", "The quartet of NiCl2(SMe2)⁺ lies too close to its doublet to be sure of its spin.", "In ωB97M-V, NiCl2(SMe2)⁺ is a mixture of spins (⟨S²⟩ is 0.94, against 0.75 for a pure doublet), and no energy is corrected for that.", "In r²SCAN-D4, NiCl(SMe2)⁺ slid away from the electronic state that it started in.", "The methods disagree on the spin of NiCl(SMe2)⁻: the singlet is lower in r²SCAN-D4 and B2GP-PLYP-D3(BJ), by up to 0.35 eV. The relaxed NiCl(SMe2)⁻ is taken as the triplet in every method.", "The methods disagree on the form of NiCl(SMe2)⁻: another is lower in B2GP-PLYP-D3(BJ), by up to 0.74 eV.", "The methods disagree on the spin of NiCl2⁺: the quartet is lower in PBE0-D3(BJ) and r²SCAN-D4, by up to 0.57 eV. The relaxed NiCl2⁺ is taken as the doublet in every method.", "The methods disagree on the spin of NiCl2⁺: in CCSD(T) the quartet, at the neutral's structure, is 0.12 eV below the relaxed doublet that is given, in electronic energy.", "In ωB97M-V, NiCl2⁺ is a mixture of spins (⟨S²⟩ is 1.50, against 0.75 for a pure doublet), and no energy is corrected for that.", "In ωB97M-V, NiCl2(SMe2)⁺ at the neutral's structure is a mixture of spins (⟨S²⟩ is 1.20, against 0.75 for a pure doublet), and no energy is corrected for that."]}, "run_times": ["ωB97X-D3(BJ) relaxations of a neutral species, with its vibrations, and its single points in four functionals and with spin–orbit coupling, and its ions at that structure, its Hartree–Fock orbitals and its dipole in small fields, in PySCF (12 atoms): 2,013 s on 8 vCPUs (AMD EPYC).", "CCSD(T) in a quadruple-zeta basis, in PySCF, 6 runs (12 atoms): 3,459 to 11,601 s each on 32 vCPUs (AMD EPYC, Intel Xeon).", "search over the ions' shapes, conformers and spins, with the learned potential OrbMol-v2, 4 runs (3 to 12 atoms): 20 to 72 s each on 4 vCPUs (AMD EPYC).", "ωB97X-D3(BJ) relaxations of a cation, with its vibrations, and its single points in four functionals and with spin–orbit coupling, in PySCF (12 atoms): 2,134 s on 8 vCPUs (AMD EPYC).", "ωB97X-D3(BJ) relaxations of an anion, with its vibrations, and its single points in four functionals and with spin–orbit coupling, in PySCF (12 atoms): 2,536 s on 8 vCPUs (AMD EPYC).", "ωB97X-D3(BJ) relaxations of an anion, with its vibrations, and its single points in four functionals and with spin–orbit coupling, in PySCF, 5 runs (1 to 12 atoms): 13 to 3,816 s each on 4 vCPUs (AMD EPYC, Intel Xeon).", "search over shapes, conformers and spins, with the learned potential OrbMol-v2 (11 atoms): 33 s on 4 vCPUs (AMD EPYC).", "ωB97X-D3(BJ) relaxations of a neutral species, with its vibrations, and its single points in four functionals and with spin–orbit coupling, and its ions at that structure, its Hartree–Fock orbitals and its dipole in small fields, in PySCF, 4 runs (1 to 11 atoms): 20 to 2,243 s each on 4 vCPUs (AMD EPYC).", "CCSD(T) in a quadruple-zeta basis, in PySCF, 8 runs (11 atoms): 472 to 5,954 s each on 16 vCPUs (AMD EPYC, Intel Xeon).", "ωB97X-D3(BJ) relaxations of a cation, with its vibrations, and its single points in four functionals and with spin–orbit coupling, in PySCF, 4 runs (1 to 11 atoms): 14 to 1,618 s each on 4 vCPUs (AMD EPYC).", "CCSD(T) in a quadruple-zeta basis, in PySCF, 5 runs (1 to 9 atoms): 6 to 142 s each on 4 vCPUs (AMD EPYC).", "CCSD(T) in a quadruple-zeta basis, in PySCF, 6 runs (3 atoms): 332 to 865 s each on 8 vCPUs (AMD EPYC, Intel Xeon).", "ωB97X-D3(BJ) relaxations of an anion, in PySCF (9 atoms): 109 s on 4 vCPUs (AMD EPYC)."]}